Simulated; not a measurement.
{"formula": "C8H12ClN3O3S", "space_group": "P2_1", "property": "effective masses", "method": {"name": "r²SCAN+rVV10 without spin–orbit coupling or phonons, as the bare bands' conductivity masses, averaged over each edge's carriers at 300 K", "program": "The DFT code and BoltzTraP2 26.3.1"}, "notes": ["A carrier's mass is the harmonic mean over directions.", "The distance to the next band is the least at one k-point, among the states within 0.1 eV of the edge.", "Coordinates of k are in the reciprocal axes of the conventional cell.", "The remaining notes are on the crystal's structure and ground state.", "In a crystal of molecules, the gap in r²SCAN+rVV10 was typically 35 to 45% narrower than by G₀W₀ in our tests."], "structure": {"cell": {"a": 5.75, "b": 16.304, "c": 6.215, "beta": 114.63}, "sites": [["C", "2a", 0.0018, 0, 0.0404], ["C", "2a", 0.0436, 0.098, 0.7761], ["C", "2a", 0.1053, 0.5433, 0.1756], ["C", "2a", 0.1254, 0.2515, 0.3178], ["C", "2a", 0.3922, 0.237, 0.5099], ["C", "2a", 0.4062, 0.0706, 0.1437], ["C", "2a", 0.3857, 0.2588, 0.9132], ["C", "2a", 0.4471, 0.1714, 0.8702], ["H", "2a", 0.0259, 0.6334, 0.3859], ["H", "2a", 0.0501, 0.4213, 0.7303], ["H", "2a", 0.0781, 0.1996, 0.1938], ["H", "2a", 0.1237, 0.8119, 0.604], ["H", "2a", 0.126, 0.3074, 0.2204], ["H", "2a", 0.1797, 0.2667, 0.8548], ["H", "2a", 0.3002, 0.5324, 0.2996], ["H", "2a", 0.3109, 0.4335, 1.0091], ["H", "2a", 0.3222, 0.9884, 0.3526], ["H", "2a", 0.3539, 0.6564, 0.0174], ["H", "2a", 0.5099, 0.7764, 0.9025], ["H", "2a", 0.5328, 0.232, 0.4345], ["O", "2a", 0.0595, 0.7556, 0.5884], ["O", "2a", 0.3937, 0.1617, 0.6286], ["O", "2a", 0.373, 0.5815, 0.7171], ["N", "2a", 0.1245, 0.4443, 0.8974], ["N", "2a", 0.2468, 0.0172, 0.1902], ["N", "2a", 0.2918, 0.1111, 0.928], ["S", "2a", 0.4972, 0.818, 0.2653], ["Cl", "2a", 0.3188, 0.9229, 0.6638]], "relaxed_in": "r²SCAN+rVV10", "starting_structure": "a measured one from the Crystallography Open Database"}, "values": {"electron_mass_mₑ": 8.7, "electron_masses_by_direction_mₑ": {"at 4° from a": 4.3, "along b": 16, "at 4° from the normal to the ab plane": 22}, "electron_density_of_states_mass_mₑ": 8.1, "effective_density_of_conduction_states_at_300_K_per_cm3": 5.7e+20, "conduction_bottom_at": "zone-boundary point k = (0.5, 0, −0.5)", "distance_to_the_next_conduction_band_eV": 0.0, "hole_mass_mₑ": 10, "hole_masses_by_direction_mₑ": {"at 2° from [101]": 4.6, "along b": 19, "at 7° from [10−1]": 42}, "hole_density_of_states_mass_mₑ": 9.4, "effective_density_of_valence_states_at_300_K_per_cm3": 7.2e+20, "valence_top_at": "Γ", "distance_to_the_next_valence_band_eV": 0.0}, "ground_state": {"method": "r²SCAN+rVV10", "program": "dft", "energy_above_hull_meV_per_atom": 207, "magnetic_order": "none"}, "notes_on_the_results": {"notes": ["The remaining notes are on the crystal's structure and ground state.", "Its volume ends 7% smaller than in the measured structure from which it began. The calculation leaves out thermal and zero-point expansion."], "on_the_method": {"known_error": "We have no test on crystals of molecules or on bands as narrow as its electrons' and holes', whose masses depend strongly on the functional, and whose real carriers often hop as small polarons."}}, "run_times": {"this_property": ["r²SCAN+rVV10 single point with band energies, 4 runs (56 atoms, 20 k-points): from 28 s (bands at 44 k-points) to 1.7 min (bands at 320 k-points) on 16 vCPUs (AMD EPYC), summing to 5.1 min.", "BoltzTraP2, band interpolation and Boltzmann transport (56 atoms, 4 bands, 204 irreducible k-points): 2 s on 4 vCPUs (Intel Xeon).", "Together these used 82 vCPU-minutes."]}}